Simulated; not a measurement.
{"formula": "Li3MnV2Se6", "space_group": "C2/m", "property": "electric field gradients and quadrupole couplings", "method": {"name": "r²SCAN", "program": "dft", "known_error": "In our tests on 74 crystals, none a known magnet or with a U, 83 quadrupole couplings lay typically 10% from the measured ones, but small ones can be far off, and in four salts with nearly degenerate d orbitals Fe's Mössbauer splittings were mostly 1.6 to 3 times too large."}, "notes": ["The gradients are for atoms at rest. Vzz is the tensor's principal value of largest size. A coupling is the size of eQVzz/h, for the isotope's tabulated quadrupole moment Q (Stone, IAEA, INDC(NDS)-0833, 2021). A site's number counts its element's sites in the structure's order.", "The gradients are those of the magnetic state, whose order, uneven filling of the orbitals or slight distortion can give a site a gradient or an asymmetry that the structure's symmetry forbids. Where it makes a site's atoms differ, the largest is given. An NQR line leaves out the hyperfine field of that order, which would split it.", "The remaining notes are on the crystal's structure and ground state.", "Without a U, r²SCAN can turn an insulating sulfide or selenide with moments into a metal, as r²SCAN did GaV₄S₈ in our tests, though most such metals had no gap in HSE06 either.", "r²SCAN can give a metal moments that are too large, or that the real one lacks, and can choose the wrong order."], "caution": "Some of these results are doubtful; see the notes after them.", "values": {"sites": {"Li1": {"Vzz_1e21_V_per_m2": 0.04, "asymmetry": 0.15, "isotope": "7Li", "quadrupole_coupling_size_MHz": 0.041, "highest_NQR_line_MHz": 0.021}, "Li2": {"Vzz_1e21_V_per_m2": 0.02}, "Mn": {"Vzz_1e21_V_per_m2": -0.66, "asymmetry": 0.75, "isotope": "55Mn", "quadrupole_coupling_size_MHz": 5.23, "highest_NQR_line_MHz": 1.44}, "V": {"Vzz_1e21_V_per_m2": 3.23, "asymmetry": 0.31, "Vzz_axis": "towards a neighbouring Se", "isotope": "51V", "quadrupole_coupling_size_MHz": 4.06, "highest_NQR_line_MHz": 0.861}, "Se1": {"Vzz_1e21_V_per_m2": -1.92, "asymmetry": 0.68}, "Se2": {"Vzz_1e21_V_per_m2": -4.47, "asymmetry": 0.02}, "Se3": {"Vzz_1e21_V_per_m2": -3.3, "asymmetry": 0.18}}}, "structure": {"cell": {"a": 16.613, "b": 3.712, "c": 7.577, "beta": 106.12}, "sites": [["Li", "2a", 0, 0, 0], ["Li", "4i", 0.334, 0, 0.6453], ["Mn", "2c", 0, 0, 0.5], ["V", "4i", 0.3212, 0, 0.1481], ["Se", "4i", 0.1652, 0, 0.607], ["Se", "4i", 0.167, 0, 0.0776], ["Se", "4i", 0.4895, 0, 0.2567]], "relaxed_in": "r²SCAN", "starting_structure": "a calculated one, made by putting other elements into a structure from the Materials Project or the Crystallography Open Database and relaxing it with the learned potential PET-OMat"}, "ground_state": {"method": "r²SCAN", "program": "dft", "energy_above_hull_meV_per_atom": 13, "magnetic_order": "ferromagnetic"}, "notes_on_the_results": {"notes": ["By Löwdin's projections, V's d orbitals hold 3.69 electrons, and dxy + dx²−y² − (dxz + dyz)/2 − dz² is +0.22, with z along the axis of Vzz. These counts move charge from anions to cations, so they compare only between sites with like neighbours, and to about 0.03 electron. A positive imbalance makes Vzz more positive, but uneven p orbitals, which aren't counted, often outweigh it.", "At Li1, Li2, Mn, Se1, Se2 and Se3, a coarser mesh of k-points may change the gradient by up to a quarter, or by 0.04 × 10²¹ V/m² where it is small.", "At Li2 the asymmetry comes out as 0.94, and 7Li's coupling and highest NQR line as 0.016 and 0.009 MHz. Only Vzz is given as a value, and it shows only that the gradient is near zero, since in a metal so small a one may be mostly the k-mesh's noise.", "Where the asymmetry is near 1, Vzz's sign and axis say little."]}, "run_times": {"this_property": ["r²SCAN single point with electric field gradients, 2 runs (12 atoms, spin-polarised): 1.9 min (441 k-points) and 2.3 min (972 k-points) on 16 vCPUs (Intel Xeon).", "r²SCAN single point (12 atoms, 600 k-points, spin-polarised): 1.8 min on 16 vCPUs (Intel Xeon).", "Together these used 96 vCPU-minutes."]}}